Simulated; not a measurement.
{"formula": "Zn2Ga5", "space_group": "C2/c", "property": "Bader charges", "method": {"name": "r²SCAN, with Bader's analysis of the density", "program": "our DFT code", "known_error": "In our tests on over 100 crystals, our DFT code's and VASP's mean charges of an element differed by 0.01 e in the median, and by about 0.3 e at most, in perchlorates, where our DFT code's match a calculation with all the electrons."}, "notes": ["A Bader charge is not an oxidation state: in a salt it's usually smaller, and in an alloy it also counts how the atoms share the space.", "Our own script averages the atoms' charges, and gives any maximum of the density on a bond between two like atoms of a non-metal or metalloid to those atoms.", "Electrons between the atoms, as in an electride, count as an atom's unless the density has a maximum there."], "caution": "The crystal's structure or ground state is in some doubt; see the notes after the results.", "values": {"mean_charges_e": {"Zn": 0.06, "Ga": -0.02}, "mean_basin_volumes_Å3": {"Zn": 15.7, "Ga": 17.7}}, "structure": {"cell": {"a": 12.753, "b": 3.334, "c": 11.841, "beta": 107.47}, "sites": [["Zn", "8f", 0.07, 0.119, 0.1077], ["Ga", "4e", 0, 0.6146, 0.25], ["Ga", "8f", 0.1401, 0.3617, 0.4667], ["Ga", "8f", 0.2158, 0.1435, 0.8232]], "relaxed_in": "r²SCAN", "starting_structure": "a calculated one from the Alexandria database"}, "ground_state": {"method": "r²SCAN", "program": "our DFT code", "energy_above_hull_meV_per_atom": 95, "magnetic_order": "none"}, "notes_on_the_results": {"notes": ["The remaining notes are on the crystal's structure and ground state.", "Started from a learned potential's guess instead, DFT relaxes the crystal into another form, with space group C2/c and 17.90 Å³ per atom, which is 33 meV per atom lower, and which the energy above the hull doesn't count.", "Another structure of this formula, one built by analogy with a form of Mg₂Ga₅, in space group I4/mmm, lies 14 meV per atom below the crystal."]}, "run_times": {"this_property": ["Our DFT code, r²SCAN single point with Bader charges (14 atoms, 400 k-points): 25 s on 16 vCPUs (AMD EPYC)."]}}